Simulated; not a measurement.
{"formula": "CaFe2(PO4)2", "space_group": "C2/c", "property": "band gap", "method": {"name": "HSE06, without phonons or spin–orbit coupling", "program": "dft", "known_error": "In our tests on 44 magnetic insulators of 3d metals, HSE06 missed the measured gap, mostly an edge of absorption, by 0.7 eV on average, and was usually too wide."}, "notes": ["Excitations within a partly filled d shell can absorb light far below this gap.", "The remaining notes are on the crystal's structure and ground state.", "r²SCAN+U can choose the wrong magnetic order, or give one to a crystal that really has none."], "caution": "The crystal's structure or ground state is in some doubt; see the notes after the results.", "structure": {"cell": {"a": 16.651, "b": 5.058, "c": 17.247, "beta": 118.05}, "sites": [["Ca", "8f", 0.1617, 0.1595, 0.1479], ["Fe", "4c", 0.25, 0.25, 0], ["Fe", "4e", 0, 0.0986, 0.25], ["Fe", "8f", 0.0914, 0.2048, 0.4588], ["P", "8f", 0.0164, 0.2945, 0.6102], ["P", "8f", 0.2162, 0.2239, 0.3685], ["O", "8f", 0.0292, 0.4034, 0.1246], ["O", "8f", 0.0573, 0.1414, 0.6973], ["O", "8f", 0.0855, 0.2288, 0.9479], ["O", "8f", 0.0714, 0.2012, 0.5638], ["O", "8f", 0.1169, 0.2419, 0.3535], ["O", "8f", 0.2247, 0.3131, 0.2887], ["O", "8f", 0.2251, 0.0864, 0.5546], ["O", "8f", 0.2485, 0.4399, 0.1043]], "relaxed_in": "r²SCAN+U (U = 2.5 eV on Fe)", "starting_structure": "a calculated one from the Materials Project"}, "values": {"band_gap_eV": 3.83, "gap_type": "direct", "valence_top_at": "Γ", "conduction_bottom_at": "Γ", "least_direct_gap_eV": 3.83, "sizes_of_the_largest_moments_within_atomic_spheres_μB": {"Fe": 3.46}}, "ground_state": {"method": "r²SCAN+U", "program": "dft", "energy_above_hull_meV_per_atom": 6, "band_gap_eV": 3.15, "magnetic_order": "ferrimagnetic", "kind_of_order_is_decided_in_this_method": false}, "notes_on_the_results": {"notes": ["Both edges belong to the minority spin.", "The remaining notes are on the crystal's structure and ground state.", "The lowest calculated mixture of competing phases rests on the fitted energy of Fe, with which that metal's compounds are usually off by 0.1 eV for each of its atoms, and seldom by over 0.3. Alloys and other metal-rich compounds of Fe are left out in r²SCAN+U, and one of them might lower the mixture.", "The magnetic order is undecided, since the lowest states are too close to rank with confidence."]}, "run_times": {"this_property": ["HSE06 single point with band energies (52 atoms, 15 k-points, bands at 8 k-points, spin-polarised): 2.6 min on 32 vCPUs (AMD EPYC)."]}}